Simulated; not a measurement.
{"formula": "Rb2CuVS4", "space_group": "Fddd", "property": "relaxed structure and formation energy", "method": {"name": "r²SCAN+rVV10", "program": "dft", "known_error": "On compounds with a large volume per atom in our tests, it missed measured formation enthalpies by 0.06 eV per atom and volumes by 1.7% on average. Its competing phases and elements may have used any of our builds. Put on one zero, their energies agreed within 0.13 meV per atom in nine of ten, but about one magnetic run in fifty ended in another state."}, "notes": ["A learned potential took the relaxation's first steps, and DFT finished it. No distortion of lower symmetry was looked for, except any that an order of spins or orbitals brings, so the crystal may be unstable against one.", "The hull is built from a list of measured and predicted phases of these elements, in the same method. Most of those were relaxed by a learned potential and then loosely by DFT, which in a few left the potential's cell as it was.", "In our tests the cohesive energies of 22 transition metals missed by 0.4 eV per atom on average, and a compound carries its elements' errors in proportion.", "The formation energy is relative to bcc Rb, fcc Cu, bcc V and orthorhombic S₈.", "r²SCAN+rVV10 puts Cu's and Ag's filled d levels too high, so such a compound's gap is typically 0.6 to 1.1 eV too narrow, and can close."], "structure": {"origin_choice": 2, "cell": {"a": 5.405, "b": 13.221, "c": 23.186}, "sites": [["Rb", "16g", 0.125, 0.125, 0.4462], ["Cu", "8a", 0.125, 0.125, 0.125], ["V", "8b", 0.125, 0.125, 0.625], ["S", "32h", 0.1073, 0.2801, 0.9286]], "relaxed_in": "r²SCAN+rVV10", "before_relaxation": {"source": "a measured one from the Crystallography Open Database", "space_group": "Fddd", "origin_choice": 2, "cell": {"a": 5.448, "b": 13.31, "c": 23.431}, "sites": [["Rb", "16g", 0.125, 0.125, 0.4469], ["Cu", "8a", 0.125, 0.125, 0.125], ["V", "8b", 0.125, 0.125, 0.625], ["S", "32h", 0.105, 0.2802, 0.9284]]}}, "values": {"formation_energy_eV_per_atom": -1.213, "energy_above_hull_meV_per_atom": 0, "cohesive_energy_eV_per_atom": 4.09, "band_gap_eV": 1.45, "gap_is_direct": false, "least_direct_gap_eV": 1.74, "density_g_per_cm3": 3.32, "volume_Å3_per_atom": 25.89, "magnetic_order": "none", "dimensions_of_bonding": 3, "is_polar": false, "nearest_neighbours_Å": {"V–S": 2.17, "Cu–S": 2.28, "Rb–S": 3.34}, "neighbours": {"Rb": "8 S at 3.34 to 3.55 Å", "Cu": "4 S at 2.28 Å and 2 V at 2.70 Å [CuS₄ tetrahedron, angles 101 to 114°]", "V": "4 S at 2.17 Å and 2 Cu at 2.70 Å [VS₄ tetrahedron]", "S": "1 V at 2.17 Å, 1 Cu at 2.28 Å (V–S–Cu 75°) and 4 Rb at 3.34 to 3.55 Å"}, "shortest_distances_of_other_pairs_Å": {"Rb–Cu": 3.93, "Rb–V": 3.93}, "lowest_mixture_of_other_formulas": [{"formula": "Rb3VS4", "space_group": "Pnma", "share_of_atoms": 0.5, "formation_energy_eV_per_atom": -1.405, "structure_is_from": "the Materials Project"}, {"formula": "RbCu2VS4", "space_group": "Ama2", "share_of_atoms": 0.5, "formation_energy_eV_per_atom": -0.976, "structure_is_from": "the Materials Project"}], "energy_above_that_mixture_meV_per_atom": -22}, "measured": ["Measured at 293 K: a = 5.448 Å, b = 13.310 Å and c = 23.431 Å (Rumpf et al., European Journal of Solid State and Inorganic Chemistry 34, 1187, 1997; COD 4030899). The relaxed volume is 2.5% smaller. In the measured cell, the relaxed fractional coordinates put every atom within 0.02 Å of its measured place.", "Measured: volume 26.55 Å³/atom (293 K, diffraction)."], "notes_on_the_results": {"notes": ["Through its 4 S, Cu shares edges with 2 V. Through its 4 S, V shares edges with 2 Cu. That count leaves out Rb.", "No other structure of this formula was found to lie lower.", "The relaxed crystal is itself among the listed phases, one from the Materials Project, and the Materials Project or the COD lists a sample in its space group.", "No moments survive from a start with parallel spins.", "The band gap is indirect, from a point near k = (0.51, 0, 0.26) to a point near k = (0, 0, 0.5). The least direct gap lies at a point near k = (0.47, 0, 0). Here k is in the reciprocal axes of the conventional cell."]}, "run_times": {"relaxation_and_ground_state": ["r²SCAN+rVV10 single point (16 atoms, 20 k-points, spin-polarised): 13 s on 4 vCPUs (AMD EPYC).", "r²SCAN+rVV10 single point (16 atoms, 160 k-points): 7 s on 16 vCPUs (AMD EPYC).", "r²SCAN+rVV10 relaxation (16 atoms, 20 k-points, 5 steps): 7 s on 16 vCPUs (AMD EPYC).", "r²SCAN+rVV10 single point with band energies, 2 runs (16 atoms, 20 k-points): 7 s (bands at 44 k-points) and 15 s (bands at 29 k-points) on 16 vCPUs.", "r²SCAN+rVV10 single point with band energies, 2 runs (16 atoms, 20 k-points, bands at 7 k-points): 10 to 11 s each on 4 vCPUs (AMD EPYC).", "Together these used 12 vCPU-minutes."]}}